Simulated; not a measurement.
{"formula": "MgHf2ZrN4", "space_group": "Imma", "property": "plasma frequency and Fermi velocity", "method": {"name": "r²SCAN", "program": "The DFT code and BoltzTraP2 26.3.1", "known_error": "In our tests on 28 metals, its plasma frequencies missed the measured ones by 13% in the median and were mostly too high, most of all in the magnets Fe and FeSn, at 1.7 and 2.6 times the measured."}, "notes": ["BoltzTraP2 interpolated the bands from 3736 irreducible k-points. The sums over the Fermi surface are at 300 K, without spin–orbit coupling. The plasma frequency is Drude's, unscreened. All electrons are taken to have one mean free path λ, which isn't calculated. Correlations that make electrons heavier are left out."], "values": {"plasma_frequency_eV": 5.54, "rms_fermi_velocity_1e5_m_per_s": 7.85, "resistivity_times_mean_free_path_1e-16_ohm_m2": 13.4, "lowest_plasma_frequency_eV": 5.39, "highest_plasma_frequency_eV": 5.64, "resistivity_times_mean_free_path_along_best_axis_1e-16_ohm_m2": 13.0, "resistivity_times_mean_free_path_along_worst_axis_1e-16_ohm_m2": 14.0}, "structure": {"cell": {"a": 6.381, "b": 6.386, "c": 9.01}, "sites": [["Mg", "4a", 0, 0, 0], ["Hf", "4b", 0, 0, 0.5], ["Hf", "4c", 0.25, 0.25, 0.25], ["Zr", "4d", 0.25, 0.25, 0.75], ["N", "8h", 0, 0.0053, 0.2492], ["N", "8i", 0.246, 0.25, 0.4978]], "relaxed_in": "r²SCAN", "starting_structure": "a calculated one from the Alexandria database"}, "ground_state": {"method": "r²SCAN", "program": "dft", "energy_above_hull_meV_per_atom": 31, "magnetic_order": "none"}, "notes_on_the_results": {"notes": ["The plasma frequency is 5.64 eV along b, 5.57 along c and 5.39 along a, with a root mean square of 5.54. On their own k-mesh, these sums have 0.22 states per eV and atom at the Fermi level.", "The resistivity times λ is 13.0 × 10⁻¹⁶ Ω m² along b, 13.2 along c and 14.0 along a, with a harmonic mean of 13.4."]}, "run_times": {"this_property": ["r²SCAN single point with band energies, 11 runs (16 atoms, 6×6×6 k-mesh): from 12 s (bands at 74 k-points) to 45 s (bands at 476 k-points) on 16 vCPUs, summing to 5.3 min.", "BoltzTraP2, band interpolation and Boltzmann transport, 4 runs (16 atoms): from 10 s (4 bands, 74 irreducible k-points) to 30 s (5 bands, 1,331 irreducible k-points) on 4 vCPUs (Intel Xeon), summing to 64 s.", "BoltzTraP2, band interpolation and Boltzmann transport (16 atoms, 6 bands, 3,736 irreducible k-points): 53 s on 32 vCPUs (AMD EPYC).", "Together these used 1.9 vCPU-hours."]}}